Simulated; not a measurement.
{"formula": "SrRh2Ga2", "space_group": "Fddd", "property": "dilute substitutional solute", "of": {"solute": "Si"}, "method": {"name": "r²SCAN supercell, relaxed in a fixed cell and corrected for its strain", "program": "dft", "known_error": "In pure non-magnetic metals, plain r²SCAN missed 22 measured heats of solution by 0.13 eV on average and up to 0.5, 32 changes of volume by 0.6 Å³ and up to 3.8, with transition metals' the worst, and 18 bindings with a vacancy by 0.07 eV and up to 0.2, and all three heats at saturation were 0.3 to 0.7 eV too high; no compound was checked."}, "notes": ["One atom of Si took the place of one of Ga or Rh or Sr in a supercell of 60 atoms that repeats every 10.5 Å, and the atoms were relaxed in the fixed cell. Each of three unlike sites was calculated."], "caution": "Some of these results are doubtful; see the notes after them.", "structure": {"origin_choice": 2, "cell": {"a": 5.785, "b": 10.507, "c": 13.393}, "sites": [["Sr", "8a", 0.125, 0.125, 0.125], ["Rh", "16g", 0.125, 0.125, 0.5082], ["Ga", "16f", 0.125, 0.4448, 0.125]], "relaxed_in": "r²SCAN", "starting_structure": "a calculated one from the Materials Project"}, "values": {"replaces": "Ga", "heat_of_solution_from_its_element_eV": -1.98, "chemical_potential_of_the_replaced_atom_for_that_heat_from_its_element_eV": -1.39, "heat_of_solution_at_saturation_eV": -0.06, "change_of_volume_Å3_per_solute_atom": -2.3}, "ground_state": {"method": "r²SCAN", "program": "dft", "energy_above_hull_meV_per_atom": 0, "magnetic_order": "none"}, "notes_on_the_results": {"notes": ["Its heat of solution on Ga is −1.98 eV, counted from Si (space group Fd-3m), so dissolving it gives off heat. That is for the growth of the host that favours the solute most, with a chemical potential, counted from the element at 0 K, of −1.39 eV for Ga, in equilibrium with solid SrRh₃Ga₂ from OQMD and solid SrRhGa from OQMD. The heat would be 1.00 eV on Rh and 2.60 eV on Sr, in the growth that favours each. So those differences needn't be site preferences. The Si prefers the site of Ga to that of Rh by 3.64 eV where the host is grown poorest in Ga, the site of Ga to that of Rh by 2.32 eV where it is poorest in Rh, and the site of Ga to that of Rh by 2.30 eV where it is poorest in Sr. At saturation the heat on Ga is −0.06 eV, with chemical potentials, counted from the elements at 0 K, of −1.11 eV for Si and −0.57 eV for Ga, in equilibrium with solid SrRh₂Si₂ (structure by analogy). That heat depends on how stable solid SrRh₂Si₂ really is, for which only a predicted structure was used. With little or no cost even then, it may dissolve far beyond the dilute limit, or form a compound that isn't listed.", "With the Si on Ga, relaxing moves the nearest atoms: 4 Rh by 0.10 Å inwards on average. The Si ends 0.06 Å off the site, and as nearest neighbours has 4 Rh at 2.30 to 2.34 Å. By the cell's stress and the host's bulk modulus, each atom of Si would shrink the crystal by 2.3 Å³, or 11% of a mean atom's volume. This state has no moments, and no run started with one on the solute.", "On Rh the Si would change the volume by +1.9 Å³, and has 4 Ga at 2.39 to 2.61 Å and 1 Rh at 2.63 Å. On Sr it would change the volume by −2.8 Å³, ends 1.49 Å off the site, and has 3 Rh at 2.32 to 2.50 Å and 2 Ga at 2.50 to 2.64 Å.", "No site between the atoms was calculated. Each cell was relaxed again after the Si had been pushed 0.3 Å off its place, so that no symmetry could hold it. That lowered the cell's energy by 0.06 eV for the lone Si on Rh and 1.30 eV for the lone Si on Sr, and the results above are for those forms. A lower form may still have been missed. Zero-point motion and the entropy of vibrations are left out.", "Only the neutral solute was calculated. The host's bands only touch or overlap slightly, so the real crystal may have a gap, and a charged solute may then cost less.", "The remaining notes are on the crystal's structure and ground state.", "The ground state's bands, in r²SCAN, touch or overlap only slightly, and that functional can close a real gap."]}, "run_times": {"this_property": ["Choice of a supercell: 3 s on 16 vCPUs (AMD EPYC).", "r²SCAN single point, 13 runs: from 14 s (10 atoms, 216 k-points) to 1.9 min (60 atoms, 16 k-points, spin-polarised) on 16 vCPUs (AMD EPYC), summing to 15 min.", "r²SCAN relaxation in a fixed cell, 11 runs (60 atoms, 16 k-points): from 39 s (5 steps) to 2.3 min (10 steps) on 16 vCPUs, summing to 13 min.", "Together these used 7.5 vCPU-hours.", "Its runs, timed or not, include those on the perfect crystal, but not any shared ones behind its elements' energies and its competing phases."]}}